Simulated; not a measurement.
{"formula": "La3AgSiS7", "space_group": "P6_3", "property": "refractive index and optical absorption", "method": {"name": "r²SCAN by independent particles, moved to HSE06's gap, without excitons, local fields, phonons or spin–orbit coupling", "program": "dft", "known_error": "In our tests on 54 crystals with direct gaps over 1.2 eV, it missed the refractive index measured below the gap by 3% on average, while Abbe numbers were about a quarter too high, and absorption near the edge was often only half the measured."}, "notes": ["r²SCAN misplaces the f levels of La, so the transitions from or to them are unreliable.", "The onsets share the error of HSE06's gap. In our tests on 80 compounds of Cu or Ag, HSE06 missed the measured gap by 0.35 eV on average, and was usually too narrow.", "Coordinates of k are in the reciprocal axes of the conventional cell.", "The remaining notes are on the crystal's structure and ground state.", "r²SCAN puts Cu's and Ag's filled d levels too high, so such a compound's gap is typically 0.6 to 1.1 eV too narrow, and can close."], "values": {"refractive_index_at_long_wavelengths": 2.52, "electronic_permittivity": 6.35, "refractive_index_at_589_nm": 2.67, "refractive_index_at_589_nm_by_polarisation": {"across c": 2.68, "along c": 2.64}, "birefringence_at_long_wavelengths": 0.031, "birefringence_at_589_nm": 0.039, "abbe_number": 13, "onset_of_direct_absorption_at_1_per_μm_eV": 3.28, "onset_above_band_gap_eV": 0.48, "onset_of_direct_absorption_at_10_per_μm_eV": 3.7, "direct_absorption_at_589_nm_per_μm": 0, "efficiency_of_an_ideal_solar_cell_0.5_μm_thick_by_direct_absorption_percent": 2.9}, "structure": {"cell": {"a": 10.497, "c": 5.817}, "sites": [["Ag", "2a", 0, 0, 0], ["La", "6c", 0.121, 0.3596, 0.0363], ["Si", "2b", "1/3", "2/3", 0.6251], ["S", "2b", "1/3", "2/3", 0.2638], ["S", "6c", 0.0868, 0.2637, 0.5243], ["S", "6c", 0.1194, 0.5935, 0.7659]], "relaxed_in": "r²SCAN", "starting_structure": "a measured one from the Crystallography Open Database"}, "ground_state": {"method": "r²SCAN", "program": "dft", "energy_above_hull_meV_per_atom": 0, "magnetic_order": "none"}, "notes_on_the_results": {"notes": ["Every transition is moved up by 0.55 eV, which makes the least direct gap 2.93 eV, as in HSE06. The band gap in HSE06 is 2.79 eV, and without phonons nothing is absorbed between the two.", "The transition across r²SCAN's least direct gap, at a point near k = (0.33, 0.17, 0), is weak: its Kane energy 2|p|²/m is 0.05 eV, as a mean over polarisations (0.06 across c and 0.02 along c). The first transition at that point whose mean Kane energy is 1 eV or more lies 1.13 eV higher.", "Direct absorption that is under 1 per μm, but can still matter in a thick piece, begins at the least direct gap of 2.93 eV.", "Some polarisation reaches 1 per μm at 3.26 eV, and at 3.39 eV all of them do, a spread of 0.14 eV. By axis, it is first reached at 3.26 eV across c and 3.39 eV along c.", "Up to 10 eV, the mean ε₂, smoothed, has peaks of 7.6 at 4.2 eV and 9.6 at 6.0 eV.", "Sunlight (AM1.5G) offers 3.1 mA/cm² above the band gap of 2.79 eV, of which a film 500 nm thick on a mirror, with no reflection at its front, absorbs 1.3 by direct transitions. With only the radiative loss of a perfect absorber with that gap, a film's efficiency would be 2.9%."]}, "run_times": {"this_property": ["HSE06 single point with band energies (24 atoms, 36 k-points, bands at 2 k-points): 53 s on 32 vCPUs (Intel Xeon).", "r²SCAN single point with independent-particle optics, 2 runs (24 atoms, 45 k-points): 55 s (1 k-point for the optics, 113 empty bands) and 19 min (175 empty bands) on 4 vCPUs (AMD EPYC).", "Together these used 1.8 vCPU-hours."]}}